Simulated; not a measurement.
{"step": "Ru(hfac)2(CO)2* → Ru(hfac)(CO)2* + hfac*", "covered_by": "H*, 8 in the cell, or 5.0 a nm²", "abbreviations": {"hfac": "hexafluoroacetylacetonate, C5HO2F6"}, "face": "Ru(0001)", "about": "Part of a network of reactions for the thermal atomic layer deposition of Ru on itself. The slab was cut from the crystal at rev-vdW-DF2's lattice (a = 2.711, c = 4.276 Å), and is 6.4 Å thick, with its lowest 50% of atoms held. In rev-vdW-DF2's tests of this slab with Cl, CO and an adatom, a finer k-mesh than the energies' moved an energy of adsorption by up to 0.01 eV (0.5%), a wider cell (where the site was the same) by 0.01 eV (0.6%), and more held layers by 0.07 eV (3.3%), where the percentages are of those energies' mean size.", "method": "Plane-wave PAW DFT in our DFT code. rev-vdW-DF2 made the structures and vibrations, from starts that learned potentials proposed, and r²SCAN+rVV10, optB88-vdW and RPBE are single points on those structures. optB88-vdW is close kin to rev-vdW-DF2, so their agreement shows little. RPBE has no dispersion, so it binds large fragments too weakly, to the slab and to each other. A star marks what is adsorbed. Energies are electronic, with no zero-point energy unless they say so. PET-MAD ran with D3 dispersion. The slab is Ru100, with its lowest 50 atoms held, in a cell of 1.59 nm² by 27.5 Å, with a dipole correction. Its k-mesh is 2×2 shifted for structures and 3×3 shifted for energies, which are extrapolated from a Gaussian smearing of 0.2 eV. Each energy had a search for lower electronic states. rev-vdW-DF2's also tested for a magnet, and the other methods have spin only where it found one. In a bond or a structure the slab's atoms are marked (s) and the layer's (l), and z is from the slab's highest atom under the layer alone. Atoms count as bonded within 1.22 times the sum of their covalent radii plus 0.1 Å, and hollows of different stacking aren't told apart. Wavenumbers are with the slab held still, so by the reduced mass the stretch of a bond to one of its atoms is too low, by up to about half where that atom is much the lighter. The layer is held still too, so the stretch of a heavy atom's bond to one of its light atoms can be several times too low. The layer's copies are spectators, and whatever the equation names is added to them. Every structure has that same count, which stay whole on the slab but are arranged anew, and its energy is taken against the layer alone, as its own search arranged it, which needn't be the lowest way. What is added can squeeze the spectators into the rest of a small cell, which can cost more than on a wide face at this coverage. Only a metal atom that is added, bare or in a complex, may bond to spectators, and not if one of its ligands is their like. Any other bond to one counts as another species, and so as another step. Whether such a layer would form, or last at a process's temperature, isn't tested here. Each reactant and product is at its lowest found, in a cell of its own with the whole layer. But Ru(hfac)2(CO)2* was sought by landing the free molecule, so a lower form may lie behind a barrier. A path may pass through such a form, and the values still count from the given one.", "the_layer_alone_in_rev-vdW-DF2": {"copies_by_their_bonds": {"H to 3 Ru": 8}}, "search": "The learned potential PET-MAD began 32 scans, tried tops in 96 further arrangements of the spectators, and refined the lowest. A further search put DFT's top on the clean face among the spectators. DFT tried only the lowest few paths, and a lower one may exist. Moves between sites, of the spectators too, are taken to be faster than the step.", "known_errors": ["Against 15 barriers of small molecules on Ru, Rh, Ir and NiAl, derived from measurements (three are those of functionals that match molecular beams, one of them RPBE), the mean absolute error was 0.41 eV (46% of the mean size) in rev-vdW-DF2, 0.50 (55%) in r²SCAN+rVV10, 0.35 (39%) in optB88-vdW and 0.16 (18%) in RPBE. On average rev-vdW-DF2 put the 7 from the gas 0.56 eV (77%) too low, the 5 splittings on the surface 0.29 eV (31%) too low and the 3 recombinations 0.28 eV (22%) too high. In rev-vdW-DF2, 29 differences between them of over 0.2 eV (0.87 on average) were 58% off, and 86% had the right sign. So rev-vdW-DF2 missed our pass mark (0.2 eV and 25%, with differences under 50% off and 85% right in sign). RPBE met it. Trends between faces are barely tested. No measured case had a halogen, a precursor or a large ligand, or was on Mo or a silicide.", "In all 26 whole reactions that were checked against tabulated enthalpies (of metal halides, carbonyls and RuO₄), all four methods put the way from the gaseous precursor to the film too far uphill, by a mean 1.6 to 1.9 eV a molecule (47% to 57% of the mean size). Their spread doesn't show this error, and how it's shared among the steps is unknown.", "That check is of clean faces. Among spectators only two values were checked, water's binding among O on Ru and CO's barrier to burning among O on Rh (with 0.44 of a layer, against the measured 0.5), and the mean absolute error was 0.18 eV (20% of the mean size) in rev-vdW-DF2, 0.33 (37%) in r²SCAN+rVV10, 0.18 (21%) in optB88-vdW and 0.27 (30%) in RPBE. These are too few for a pass.", "A lower arrangement may exist. A fragment that is no step's reactant has seldom had such a start.", "Of 161 random states and tops on covered faces, a search twice as long from another seed found one lower by over 0.1 eV for 29 (18%), by 1.12 eV at most, and only a higher one for 25. It found one for 1 of the 2 that had none.", "In 14 random cases with no spin in the narrower cells, VASP's r²SCAN+rVV10 gave the saddles' heights over their two ends within 0.008 eV of this program's on average (1.0% of their mean size), and 0.04 eV at worst."], "outcome": "The top is a saddle that was converged on DFT's forces, with a negative curvature along its mode. DFT relaxations from its two sides gave the structures before and after it. Those could stop at 0.05 eV/Å, so either may be a shelf and no true minimum. It's the highest point of a path of several stages, not all of which DFT followed. ", "top_above_the_reactants_eV": {"covered": {"rev-vdW-DF2": 0.59, "r²SCAN+rVV10": 0.87, "optB88-vdW": 0.72, "RPBE": -0.17, "range": "1.04 eV, 177% of their mean size (0.28 eV without RPBE)"}}, "top_above_the_free_molecule_eV": {"covered": {"rev-vdW-DF2": -2.49, "r²SCAN+rVV10": -3.3, "optB88-vdW": -2.51, "RPBE": 1.24, "range": "4.54 eV, 190% of their mean size (0.81 eV without RPBE)", "signs": "differ, but only by RPBE's"}}, "rates": {"about": "By transition-state theory, at kT/h over the highest in free energy of the top and the two sides, with no tunnelling, diffusion or count of equivalent paths. Where two fragments meet, a constant is per site, and is to be multiplied by both coverages. The adsorbate's atoms vibrate harmonically on a rigid slab, with imaginary modes and those under 50 cm⁻¹ raised to that, which understates the entropy of what is loosely bound. They leave out the layer's own vibrations and the entropy of its arrangements. The products apart have no energy here, so no rise to them is counted.", "°C": [200, 300, 400], "forward": {"rev-vdW-DF2_zero_point_change_to_the_top_eV": -0.03, "rev-vdW-DF2_prefactor_over_the_top_at_300_°C_per_s": "5.6e+13", "log10_rate_constant_per_s": {"rev-vdW-DF2": [7.7, 8.8, 9.6], "r²SCAN+rVV10": [4.8, 6.4, 7.6], "optB88-vdW": [6.3, 7.7, 8.7], "RPBE": [13.0, 13.1, 13.1], "range": [8.2, 6.7, 5.5], "range_without_RPBE": [2.9, 2.4, 2.0]}}, "from_the_gas": {"about": "Of an ideal gas that is trapped at every collision, and then either leaves or takes this step, on 15 sites a nm². It assumes a free way to where the path begins, which may be a ready hole in the layer, so the real chance may be orders of magnitude lower.", "collisions_per_site_and_s_at_10_Pa": [3400.0, 3100.0, 2800.0], "log10_chance_per_collision_if_the_way_in_is_free": {"rev-vdW-DF2": [0.0, 0.0, 0.0], "r²SCAN+rVV10": [0.0, 0.0, 0.0], "optB88-vdW": [0.0, 0.0, 0.0], "RPBE": [-22.8, -20.2, -18.3], "range": [22.8, 20.2, 18.3], "range_without_RPBE": [0.0, 0.0, 0.0]}}}, "in_rev-vdW-DF2": {"apart": {"Ru(hfac)2(CO)2*": "O to 1 Ru (×3); C to 1 Ru (×5)"}, "along_the_path": {"before": {"eV_against_the_top_on_the_structures_mesh": -0.49, "parting_Ru1–O25_Å": 2.19, "bonded": "Ru to 2 Ru; C to 3 Ru; O to 1 Ru (×3); C to 1 Ru (×3)"}, "top": {"eV_against_the_top_on_the_structures_mesh": 0.0, "parting_Ru1–O25_Å": 2.22, "bonded": "Ru to 3 Ru; C to 3 Ru; O to 1 Ru (×2); C to 1 Ru (×3); O to 2 Ru"}, "after": {"eV_against_the_top_on_the_structures_mesh": -0.45, "parting_Ru1–O25_Å": 2.6, "bonded": "Ru to 3 Ru; C to 2 Ru; O to 1 Ru (×2); C to 1 Ru (×4); O to 2 Ru"}}, "at_the_top": {"bonds_to_the_slab_Å": {"Ru1–Ru(s)": [2.81, 2.85, 2.95], "C2–Ru(s)": [1.99, 2.23, 2.49], "O3–Ru(s)": [2.2], "O20–Ru(s)": [2.08], "C21–Ru(s)": [2.2], "C22–Ru(s)": [2.32], "C24–Ru(s)": [2.17], "O25–Ru(s)": [2.21, 2.35]}, "own_bonds_Å": {"Ru1–C2": 2.07, "C2–O3": 1.24, "Ru1–C4": 1.86, "C4–O5": 1.16, "Ru1–O6": 2.11, "O6–C7": 1.27, "C7–C8": 1.4, "C8–C10": 1.4, "Ru1–O11": 2.12, "C10–O11": 1.27, "C10–C12": 1.54, "C12–F13": 1.35, "C12–F14": 1.35, "C12–F15": 1.35, "C7–C16": 1.54, "C16–F17": 1.35, "C16–F18": 1.35, "C16–F19": 1.35, "O20–C21": 1.36, "C21–C22": 1.45, "C22–C24": 1.47, "Ru1–O25": 2.22, "C24–O25": 1.41, "C24–C26": 1.53, "C26–F27": 1.36, "C26–F28": 1.36, "C26–F29": 1.35, "C21–C30": 1.53, "C30–F31": 1.34, "C30–F32": 1.4, "C30–F33": 1.35}, "bader_charge_e": -1.72, "bader_charges_e": {"Ru1": 1.03, "C2": 0.46, "O3": -1.05, "C4": 0.95, "O5": -1.09, "O6": -1.05, "C7": 0.81, "C8": -0.0, "C10": 0.81, "O11": -1.05, "C12": 1.78, "F13": -0.61, "F14": -0.61, "F15": -0.62, "C16": 1.78, "F17": -0.62, "F18": -0.62, "F19": -0.62, "O20": -1.0, "C21": 0.51, "C22": -0.11, "C24": 0.4, "O25": -1.02, "C26": 1.72, "F27": -0.62, "F28": -0.64, "F29": -0.64, "C30": 1.71, "F31": -0.61, "F32": -0.62, "F33": -0.64}, "work_function_eV": {"the_layer_alone": 5.3, "with_it": 5.37}, "wavenumbers_cm-1": "95i 17 20 22 30 48 49 55 62 65 72 75 86 87 93 100 108 118 120 137 138 159 165 179 188 199 227 237 246 252 259 265 293 305 311 332 336 341 355 358 373 378 394 415 445 459 461 469 482 490 495 503 509 512 546 560 565 569 583 612 631 653 671 700 717 719 744 750 770 794 811 868 928 932 958 1006 1039 1075 1080 1098 1102 1111 1123 1133 1148 1152 1167 1198 1202 1254 1276 1392 1429 1437 1519 1572 1969 3061 3167", "to_the_nearest_spectators_Å": ["F33–H(l) 2.96", "F28–H(l) 3.08", "F33–H(l) 3.15"]}}, "notes": ["On the clean face, the saddle's mode hardly changes the reacting Ru–O distance, so it's mainly another motion, such as a turn, a slide or an approach to the slab.", "The two faces' tops are bound in unlike ways, so their difference includes a change of path.", "Where a top lies below the reactants or the products, the barrier is only the rise to the higher of those.", "In RPBE the reactant lies above the free molecule at this structure, so barriers and rates from that state mean little there."], "doubts": ["The barrier to getting through the layer from the gas has no estimate here, and may be what limits this step."], "run_times": ["a search for a fragment's layers with the learned potential PET-MAD (138 atoms): 2,236 s on 16 vCPUs (AMD EPYC).", "anneals by molecular dynamics, and relaxations with a learned potential, and not DFT (108 atoms): 97 s on one shared H100.", "relaxations with a learned potential, and not DFT (108 atoms): 1 s on one shared H100.", "rev-vdW-DF2 relaxation of a slab in our DFT code, 5 runs (108 atoms): 61 to 200 s each on 16 vCPUs (AMD EPYC, Intel Xeon).", "rev-vdW-DF2 single point on a slab in our DFT code, with a search for lower electronic states, 3 runs (108 atoms): 52 to 972 s each on 16 vCPUs (AMD EPYC).", "a search for a fragment's poses with the learned potential PET-MAD (133 atoms): 2,227 s on 16 vCPUs (AMD EPYC).", "a search for a step's saddles with the learned potential PET-MAD, 3 runs (133 to 141 atoms): 1,815 to 8,297 s each on 16 vCPUs (AMD EPYC, Intel Xeon).", "a search for a fragment's poses among spectators with the learned potential PET-MAD (141 atoms): 2,308 s on 16 vCPUs (Intel Xeon).", "rev-vdW-DF2 search for a saddle and its ends in our DFT code, with the learned potential PET-MAD choosing the steps (141 atoms): 7,026 s on 16 vCPUs (Intel Xeon).", "r²SCAN+rVV10 single point on a slab in our DFT code, with a search for lower electronic states, 2 runs (108 to 141 atoms): 416 to 1,084 s each on 16 vCPUs (AMD EPYC, Intel Xeon).", "optB88-vdW single point on a slab in our DFT code, with a search for lower electronic states, 2 runs (108 to 141 atoms): 87 to 158 s each on 16 vCPUs (AMD EPYC).", "RPBE single point on a slab in our DFT code, with a search for lower electronic states, 2 runs (108 to 141 atoms): 66 to 238 s each on 16 vCPUs (AMD EPYC, Intel Xeon).", "a run of our DFT code that needed more memory (141 atoms): 1,271 s on 16 vCPUs (Intel Xeon).", "rev-vdW-DF2 single point on a slab in our DFT code, with a search for lower electronic states (141 atoms): 595 s on 32 vCPUs (AMD EPYC).", "rev-vdW-DF2 force constants of an adsorbate by finite differences in our DFT code, 6 runs (141 atoms): 1,220 to 2,457 s each on 16 vCPUs (AMD EPYC, Intel Xeon)."]}